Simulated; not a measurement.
{"material": "amorphous SiO₂/largely crystalline HfO₂ with an oxide layer of 50% Ga and 50% In, at 10.9×10¹⁴ cations/cm²", "family": "thinner and thicker dipole layers between amorphous silica and largely crystalline hafnia", "design": {"dopant": "In", "codopant": "Ga", "share": 50, "cations": 12}, "added_cations_1e14_per_cm2": {"Ga": 5.44, "In": 5.44}, "method": "Learned potentials made this structure. NEP89 quenched the two films, and PET-MAD relaxed them, and then, with every mass set to 25 u, melted the middle of the stack at 5000 K, held it at 3200 K for 4.5 ps, cooled it to 1400 K in 9 ps and then to 100 K, and relaxed it. r²SCAN at 500 eV (PAW, Γ point, dipole correction) then relaxed it for up to 12 steps, towards 0.12 eV/Å. Atoms tagged 0 stayed where the potentials put them, and those tagged 2 moved as one body. The undoped stacks' and crystalline oxides' values were calculated beforehand in the DFT code, with the same PAW files. A threshold shift is the vacuum step of a blank, which is the same stack with a layer of HfO₂, less this stack's. The blank's layer has as many cations as this one. What HSE06 adds to the blank is taken from a blank with eight. No cell was tested for whether bonds still join the silica to the hafnia.", "check_against_measurements": "At this dose the method failed its check. With La, Al and Y, mean shifts from the blank were 0.37 V off, where predicting no shift gives 0.29, though the three came out in the measured order. From the stack with no layer, which wasn't the check's zero, they were 0.20 V off. The measured values were interpolated or scaled from other doses, and the other elements and quantities are unchecked at this one. No measured shift was compared for Ga. No measured shift was compared for In.", "limits": "There is no silicon channel, gate metal or fixed charge, and the layer was put at the interface by hand. The potentials have no explicit long-range electrostatics. PET-MAD's energies favour large dipoles more than r²SCAN's do, so it probably exaggerates differences between layers. The slab's free faces can set its gap. The melt's height is fixed by an assumed volume for each oxide, which the added thickness mostly repeats.", "note": "This is one small glass. Its step scatters from glass to glass by 0.6 to 1.2 V, depending on the layer, so only the mean of many is a prediction. A state's shares are as the DFT code divides it among the atoms, and another division would give other shares.", "zero_of_the_shifts": "The blank only adds HfO₂ to HfO₂, which should shift nothing, yet its vacuum step lies 0.41 ± 0.05 V from that of the stack with no layer, for an unknown cause. So the zero of these shifts is unsure by about that much, and those from the blank were mostly more negative than the measured ones. This layer's mean shift is negative from the blank and positive from the stack with no layer, so the calculation doesn't show which way it moves a threshold.", "threshold_shift_of_all_cells_V": {"mean": -0.045, "standard_error": 0.074, "cells": 126, "mean_from_the_stack_with_no_layer": 0.359}, "r2SCAN": {"vacuum_step_hafnia_less_silica_eV": -1.614, "slab_gap_eV": 2.71, "highest_filled_state_shares": {"O": 0.95, "Si": 0.0, "Hf": 0.05, "Ga": 0.0, "In": 0.0}, "lowest_empty_state_shares": {"O": 0.56, "Si": 0.03, "Hf": 0.04, "Ga": 0.11, "In": 0.26}, "threshold_shift_V": 0.161, "largest_force_left_eV_per_angstrom": 0.33, "dopants": {"Ga": {"effective_coordination_number": 3.88, "oxygen_bond_angstrom": 1.868, "share_of_its_oxygens_on_Si": 0.53, "share_of_its_oxygens_on_Hf": 0.32}, "In": {"effective_coordination_number": 4.49, "oxygen_bond_angstrom": 2.118, "share_of_its_oxygens_on_Si": 0.38, "share_of_its_oxygens_on_Hf": 0.38}}, "Si_O_Si_bridges": 39, "oxygens_on_one_Si": 18, "O_O_bonds": 0}, "structure_from_the_learned_potentials": {"cell_angstrom": [10.5, 10.5, 30.0], "elements": "O Si O Si O O Si Si O Si O Si O O O O Si O O O O Si Si O O O Si O O O O O Si O O O O Si O O O O Si O O Si Si Si O O O Si O O Si O O O O O O Si Si O O O O O Si Si Si Si O O O O O Hf O Hf O Hf O O O O Hf O O O Hf O O O Hf Hf O O O O O Hf O O O Hf O O O O O Hf Hf Hf Hf Hf Hf O O Hf O O O O Hf Hf O Hf O O Hf O Hf O O O O Hf Hf Hf O O O O O Ga O O O O O O O In Ga Ga In In O In Ga In O Ga O O Ga O O O In O O O", "tags": "110001111000001110101000011001101010100010010100000011001001111111111100121211121111221212211211111221221222122112122122212212122222111122121211111111111111111111111111111111", "positions_angstrom": [[9.722, 3.274, 17.356], [5.236, 2.545, 12.485], [5.775, 4.204, 5.602], [0.482, 7.724, 6.246], [7.397, 4.171, 7.612], [2.962, 3.606, 9.942], [5.562, 10.233, 11.025], [4.878, 8.501, 13.516], [8.845, 3.163, 11.378], [7.151, 4.893, 6.166], [1.87, 5.605, 8.481], [2.647, 4.184, 8.491], [4.549, 8.046, 6.504], [10.038, 4.964, 7.477], [6.971, 2.545, 9.676], [7.433, 5.079, 9.999], [6.495, 6.384, 9.805], [0.224, 9.252, 5.701], [7.543, 7.627, 9.727], [6.677, 8.81, 7.616], [5.67, 1.082, 11.941], [1.114, 0.074, 6.154], [10.056, 5.0, 5.846], [2.691, 8.866, 8.407], [0.391, 0.531, 7.522], [2.742, 5.062, 12.039], [2.504, 3.518, 11.47], [0.072, 7.45, 7.821], [1.223, 1.496, 5.373], [10.282, 5.968, 10.084], [0.985, 2.937, 11.496], [8.544, 4.627, 5.342], [2.849, 9.26, 9.973], [0.797, 4.043, 5.366], [3.345, 1.709, 15.757], [3.434, 2.932, 5.657], [6.844, 10.108, 10.028], [5.918, 7.465, 7.135], [4.088, 4.281, 7.756], [10.306, 6.548, 5.364], [8.736, 7.835, 14.516], [8.363, 1.619, 7.707], [0.286, 5.98, 8.502], [0.544, 6.706, 12.706], [2.669, 10.062, 6.207], [7.415, 3.664, 10.758], [9.507, 0.617, 8.33], [7.537, 9.067, 8.962], [5.611, 6.534, 8.427], [2.092, 7.518, 6.194], [8.942, 9.605, 8.434], [4.738, 3.371, 6.56], [10.017, 0.93, 12.363], [9.916, 1.334, 9.775], [7.131, 2.637, 8.097], [1.788, 3.089, 7.619], [8.517, 5.994, 12.273], [5.706, 2.26, 7.33], [6.842, 6.506, 6.198], [6.262, 7.953, 14.286], [4.247, 10.109, 10.104], [10.08, 2.096, 11.197], [5.768, 4.002, 15.225], [5.473, 6.35, 11.039], [0.392, 1.59, 15.792], [2.767, 7.86, 10.79], [5.466, 8.996, 12.084], [1.698, 10.178, 10.622], [10.354, 1.744, 17.283], [9.854, 6.697, 11.55], [1.808, 2.898, 5.982], [3.081, 8.616, 6.842], [0.93, 1.282, 18.42], [1.994, 8.959, 24.654], [7.029, 2.545, 18.808], [5.495, 8.957, 24.65], [5.533, 7.891, 20.221], [9.067, 9.347, 18.58], [3.617, 2.653, 12.278], [3.746, 2.56, 24.217], [7.94, 8.559, 16.914], [3.724, 1.448, 20.526], [7.11, 10.39, 18.869], [1.857, 2.575, 20.589], [3.748, 4.029, 22.826], [7.247, 4.028, 22.835], [5.505, 3.931, 19.337], [2.003, 6.516, 24.599], [8.326, 7.739, 19.416], [0.244, 4.032, 22.838], [7.244, 2.555, 24.221], [7.178, 5.293, 18.722], [5.557, 2.663, 20.858], [8.994, 6.515, 24.606], [3.796, 6.696, 20.496], [0.274, 1.091, 20.56], [5.55, 0.044, 16.864], [5.497, 0.118, 20.899], [2.332, 5.39, 20.954], [1.998, 3.708, 24.646], [7.249, 1.303, 22.635], [5.349, 9.348, 18.747], [3.753, 6.557, 22.64], [0.237, 1.306, 22.64], [0.287, 4.879, 19.144], [5.498, 5.146, 23.123], [0.242, 9.278, 22.841], [7.248, 6.556, 22.644], [2.853, 7.955, 19.202], [3.743, 9.277, 22.834], [8.993, 3.706, 24.654], [9.027, 4.157, 19.274], [2.132, 4.15, 19.373], [3.746, 7.808, 24.227], [1.904, 9.658, 18.599], [0.244, 7.811, 24.234], [8.995, 5.147, 23.13], [2.12, 0.095, 20.944], [5.496, 1.263, 24.586], [7.245, 7.808, 24.231], [3.744, 1.302, 22.635], [8.852, 0.133, 20.998], [7.247, 9.275, 22.836], [5.496, 6.513, 24.6], [7.055, 1.313, 17.049], [0.243, 2.559, 24.224], [9.241, 2.479, 20.243], [5.496, 10.391, 23.117], [0.247, 6.558, 22.649], [8.993, 8.959, 24.658], [1.993, 10.395, 23.123], [5.492, 3.705, 24.647], [7.216, 6.618, 20.544], [2.975, 9.229, 16.876], [6.441, 3.101, 16.399], [8.631, 5.218, 20.946], [1.993, 1.267, 24.591], [8.993, 10.395, 23.124], [7.198, 1.285, 20.527], [1.998, 5.148, 23.124], [1.876, 6.728, 15.81], [8.991, 1.264, 24.597], [0.186, 9.68, 19.712], [5.493, 5.359, 20.896], [1.926, 4.084, 17.316], [0.351, 4.665, 16.488], [3.852, 2.889, 18.993], [4.255, 9.705, 14.323], [9.026, 0.804, 17.569], [5.431, 7.645, 17.456], [3.876, 7.199, 13.311], [0.229, 8.953, 17.388], [3.768, 0.092, 18.965], [0.556, 9.375, 12.07], [7.506, 9.071, 15.191], [3.782, 6.588, 11.498], [7.455, 6.528, 17.01], [2.03, 5.893, 13.865], [1.342, 4.177, 14.863], [9.838, 0.634, 14.389], [2.813, 3.378, 15.83], [0.073, 7.881, 15.614], [9.601, 8.263, 11.27], [3.873, 0.029, 15.896], [3.896, 5.479, 18.811], [9.602, 6.029, 16.494], [7.648, 6.538, 13.744], [4.291, 4.593, 15.624], [6.828, 5.335, 15.036], [0.492, 9.429, 14.164], [3.47, 7.028, 17.127], [6.167, 3.671, 11.785], [7.851, 0.381, 15.153], [5.583, 2.916, 14.029]]}, "structure_after_r2SCAN": {"cell_angstrom": [10.5, 10.5, 30.0], "elements": "O Si O Si O O Si Si O Si O Si O O O O Si O O O O Si Si O O O Si O O O O O Si O O O O Si O O O O Si O O Si Si Si O O O Si O O Si O O O O O O Si Si O O O O O Si Si Si Si O O O O O Hf O Hf O Hf O O O O Hf O O O Hf O O O Hf Hf O O O O O Hf O O O Hf O O O O O Hf Hf Hf Hf Hf Hf O O Hf O O O O Hf Hf O Hf O O Hf O Hf O O O O Hf Hf Hf O O O O O Ga O O O O O O O In Ga Ga In In O In Ga In O Ga O O Ga O O O In O O O", "tags": "110001111000001110101000011001101010100010010100000011001001111111111100121211121111221212211211111221221222122112122122212212122222111122121211111111111111111111111111111111", "positions_angstrom": [[9.653, 3.25, 16.933], [5.304, 2.505, 12.507], [5.775, 4.204, 5.602], [0.482, 7.724, 6.246], [7.397, 4.171, 7.612], [3.002, 3.517, 9.896], [5.553, 10.248, 10.954], [4.751, 8.491, 13.309], [8.894, 3.181, 11.358], [7.151, 4.893, 6.166], [1.87, 5.605, 8.481], [2.647, 4.184, 8.491], [4.549, 8.046, 6.504], [10.038, 4.964, 7.477], [6.984, 2.555, 9.678], [7.46, 5.076, 9.999], [6.503, 6.366, 9.794], [0.224, 9.252, 5.701], [7.519, 7.629, 9.732], [6.677, 8.81, 7.616], [5.685, 1.046, 11.934], [1.114, 0.074, 6.154], [10.056, 5.0, 5.846], [2.691, 8.866, 8.407], [0.391, 0.531, 7.522], [2.687, 5.066, 11.865], [2.544, 3.476, 11.422], [0.072, 7.45, 7.821], [1.223, 1.496, 5.373], [10.255, 5.989, 10.067], [1.036, 2.881, 11.472], [8.544, 4.627, 5.342], [2.858, 9.321, 9.939], [0.797, 4.043, 5.366], [3.458, 1.712, 15.463], [3.434, 2.932, 5.657], [6.848, 10.135, 9.986], [5.918, 7.465, 7.135], [4.088, 4.281, 7.756], [10.306, 6.548, 5.364], [8.443, 7.817, 14.722], [8.363, 1.619, 7.707], [0.286, 5.98, 8.502], [0.49, 6.78, 12.641], [2.669, 10.062, 6.207], [7.448, 3.662, 10.76], [9.507, 0.617, 8.33], [7.537, 9.067, 8.962], [5.611, 6.534, 8.427], [2.092, 7.518, 6.194], [8.942, 9.605, 8.434], [4.738, 3.371, 6.56], [10.006, 0.89, 12.263], [9.933, 1.36, 9.736], [7.131, 2.637, 8.097], [1.788, 3.089, 7.619], [8.455, 6.077, 12.249], [5.706, 2.26, 7.33], [6.842, 6.506, 6.198], [6.094, 8.018, 14.162], [4.235, 10.204, 10.034], [10.11, 2.091, 11.159], [5.59, 4.044, 15.103], [5.47, 6.275, 11.021], [0.493, 1.525, 15.512], [2.799, 7.934, 10.782], [5.44, 8.93, 11.904], [1.692, 10.228, 10.566], [10.359, 1.746, 16.96], [9.789, 6.749, 11.502], [1.808, 2.898, 5.982], [3.081, 8.616, 6.842], [0.926, 1.403, 18.13], [2.074, 8.846, 24.261], [7.284, 2.638, 18.473], [5.574, 8.844, 24.257], [5.556, 7.796, 19.747], [9.069, 9.457, 18.505], [3.687, 2.717, 12.311], [3.825, 2.446, 23.823], [7.563, 8.639, 17.016], [3.887, 1.298, 20.123], [7.026, 10.604, 18.478], [2.0, 2.476, 20.315], [3.827, 3.916, 22.432], [7.326, 3.915, 22.441], [5.537, 3.867, 18.754], [2.083, 6.403, 24.206], [8.4, 7.846, 19.343], [0.324, 3.919, 22.444], [7.324, 2.442, 23.828], [7.252, 5.342, 18.368], [5.62, 2.626, 20.357], [9.074, 6.402, 24.212], [3.868, 6.547, 20.117], [0.397, 1.135, 20.188], [5.631, -0.078, 16.325], [5.606, 0.09, 20.623], [2.398, 5.258, 20.564], [2.078, 3.595, 24.253], [7.328, 1.19, 22.242], [5.555, 9.157, 18.213], [3.832, 6.444, 22.247], [0.316, 1.193, 22.246], [0.337, 4.695, 18.773], [5.577, 5.033, 22.729], [0.322, 9.164, 22.447], [7.327, 6.442, 22.25], [2.764, 7.728, 18.83], [3.823, 9.164, 22.44], [9.072, 3.593, 24.261], [9.037, 4.073, 18.935], [2.187, 3.986, 19.014], [3.826, 7.695, 23.834], [1.992, 9.499, 18.376], [0.324, 7.698, 23.841], [9.074, 5.034, 22.737], [2.269, -0.02, 20.509], [5.575, 1.15, 24.193], [7.324, 7.694, 23.837], [3.823, 1.189, 22.241], [8.858, 0.012, 20.483], [7.326, 9.162, 22.443], [5.576, 6.4, 24.207], [7.027, 1.361, 16.765], [0.323, 2.446, 23.831], [9.305, 2.456, 20.02], [5.575, 10.278, 22.724], [0.326, 6.445, 22.255], [9.072, 8.846, 24.265], [2.073, 10.282, 22.73], [5.572, 3.592, 24.254], [7.26, 6.542, 20.188], [2.853, 9.183, 16.514], [5.994, 3.312, 16.524], [8.701, 5.162, 20.574], [2.072, 1.154, 24.198], [9.072, 10.282, 22.731], [7.264, 1.332, 20.181], [2.077, 5.035, 22.731], [1.736, 6.626, 15.623], [9.07, 1.151, 24.204], [0.308, 9.715, 19.461], [5.537, 5.27, 20.483], [1.924, 3.99, 16.951], [0.333, 4.65, 16.217], [3.896, 2.723, 18.57], [4.025, 9.726, 13.96], [9.025, 0.815, 17.242], [5.325, 7.515, 16.974], [3.816, 7.148, 13.176], [0.127, 8.912, 17.229], [3.959, -0.143, 18.585], [0.565, 9.349, 11.967], [7.175, 9.174, 15.258], [3.756, 6.558, 11.361], [7.513, 6.507, 16.638], [2.018, 5.859, 13.694], [1.197, 4.118, 14.531], [9.759, 0.564, 14.255], [2.657, 3.267, 15.416], [0.0, 7.848, 15.463], [9.524, 8.312, 11.213], [3.782, -0.013, 15.587], [3.946, 5.337, 18.403], [9.585, 5.998, 16.284], [7.476, 6.646, 13.628], [4.063, 4.606, 15.102], [6.697, 5.325, 14.884], [0.344, 9.342, 14.037], [3.379, 6.94, 16.802], [6.22, 3.645, 11.814], [7.792, 0.429, 14.963], [5.739, 2.786, 14.06]]}, "run_times": ["melt and quench of 2 cells with the learned potential PET-MAD, 64 runs (174 atoms): 2,272 to 5,808 s each on 4 vCPUs (AMD EPYC, Intel Xeon).", "r²SCAN relaxation, 127 runs (174 atoms): 98 to 1,355 s each on 16 vCPUs (AMD EPYC, Intel Xeon).", "HSE06 single point, 4 runs (174 atoms): 565 to 763 s each on 16 vCPUs (AMD EPYC)."]}